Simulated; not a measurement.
{"material": "amorphous Ba₃₉Al₃₄Si₂₇ oxide", "family": "silicate glasses and oxynitrides", "design": {"base": "Si", "second": "Ba", "second_percent": 39, "third": "Al", "third_percent": 34, "fourth": null, "fourth_percent": 0, "nitrogen": 0}, "nominal_atomic_percent": {"Al": 13.93, "Ba": 15.98, "O": 59.02, "Si": 11.07}, "method": "One cell of this glass, which learned potentials quenched from the melt and DFT then relaxed. One cell's values scatter about the glass's. Springs kept the hot anions from pairing. So fast a quench leaves more disorder than a real glass has, and the composition may really crystallise or unmix. VASP then calculated the cells in r²SCAN+rVV10 at one k-point, without spin. A cell counts as relaxed if no force is over 0.15 eV/Å. A learned potential proposes how the ions follow a strain or a field, and directions in which it slides are pinned. That can leave one cell's modulus a fifth too high. The moduli are Voigt's averages, an upper bound. Neighbours are counted within 1.32 times the cation's usual distance to its three nearest anions, and their means are over the cations. The mean bond length averages each kind of bond's median. The formation energy is from the elements' crystals and molecules, whose runs had their own cutoff and k-meshes, with no correction. The electrons' responses are plain r²SCAN's. The spectrum is of independent electrons on a finer mesh, with the empty bands raised by HSE06's shift. Tauc's line is fitted where α is 30,000 to 200,000 per cm, and no gap is given where it ends well below the cells' lowest transitions. The index is at 633 nm, from ε∞ in a finite field, with that spectrum's dispersion.", "check_against_measurements": {"summary": "Against measurements on dense films and bulk glasses of oxides and oxynitrides, this method's mean error, and its root-mean-square error in a change, were: density 1% low and 5% (45 cases); Young's modulus 18% low and 21% (29 cases); index 1% high and 3% (34 cases); dielectric constant κ 3% low and 37% (76 cases); Tauc gap 13% low and 23% (31 cases, and 1 with no value). Over amorphous materials of all sorts, they were 1% high and 2% for 50 bond lengths, and 1% high and 13% for 53 coordination numbers. No formation energy or thermal conductivity was compared.", "properties": {"density": {"bar": "met", "least_change_taken_as_resolved": "12%"}, "Young's modulus": {"bar": "missed, with an error in a change of 21% (23% among films), against a bar of 11% and 64% for predicting no change", "least_change_taken_as_resolved": "26%"}, "refractive index": {"bar": "missed, with an error in a change of 4.1% among films, against a bar of 3.5% and 19% for predicting no change", "least_change_taken_as_resolved": "7%"}, "dielectric constant κ": {"bar": "missed, with an error in a change of 37% (45% among films), against a bar of 15% and 90% for predicting no change", "least_change_taken_as_resolved": "45%"}, "Tauc gap": {"bar": "missed, with an error in a change of 23%, against a bar of 9% and 39% for predicting no change", "least_change_taken_as_resolved": "26%"}, "mean bond length": {"bar": "missed, with an error in a change of 2.7% among films, against a bar of 2% and 22% for predicting no change", "least_change_taken_as_resolved": "4%"}, "mean coordination number": {"bar": "missed, with an error in a change of 13% (15% among films), against a bar of 10% and 69% for predicting no change", "least_change_taken_as_resolved": "17%"}}}, "atoms_in_the_cell": {"Al": 14, "Ba": 16, "O": 59, "Si": 11}, "density_g_per_cm3": 4.204, "youngs_modulus_gpa": 67.988, "mean_coordination": 5.61, "mean_bond_length_angstrom": 2.309, "formation_energy_ev_per_atom": -3.234, "bulk_modulus_gpa": 58.976, "shear_modulus_gpa": 25.992, "failures": [], "structure_from_the_learned_potential": {"cubic_cell_side_angstrom": 11.55, "positions_angstrom": {"Al": [[4.455, 4.862, 5.204], [2.134, 8.192, 10.052], [1.913, 9.96, 0.531], [5.252, 0.263, 7.456], [0.871, 6.876, 1.241], [0.396, 2.357, 7.077], [6.047, 10.33, 9.539], [0.379, 7.021, 4.554], [3.419, 2.203, 6.075], [2.455, 6.609, 6.951], [4.113, 9.056, 7.438], [3.742, 10.54, 5.255], [0.617, 0.558, 1.645], [0.914, 9.907, 3.758]], "Ba": [[11.278, 3.86, 11.07], [6.975, 2.411, 10.006], [7.673, 7.561, 9.351], [7.925, 6.524, 1.199], [1.59, 4.196, 3.163], [9.26, 9.437, 3.422], [7.234, 2.229, 5.531], [3.915, 5.207, 11.136], [3.899, 7.776, 3.325], [9.901, 10.864, 10.946], [8.472, 2.296, 2.219], [11.46, 9.134, 7.435], [9.84, 4.915, 7.01], [2.539, 0.68, 9.564], [6.733, 7.288, 5.478], [4.014, 1.038, 2.273]], "O": [[3.668, 9.813, 0.954], [2.689, 5.254, 8.058], [1.905, 0.29, 0.492], [5.998, 2.628, 3.138], [5.285, 0.312, 9.235], [6.452, 4.418, 1.241], [8.67, 6.694, 3.598], [6.88, 11.32, 6.972], [2.291, 3.388, 9.956], [1.821, 8.13, 0.471], [1.631, 9.888, 10.229], [6.766, 9.206, 3.908], [8.401, 8.978, 6.934], [2.727, 0.769, 5.199], [7.559, 6.028, 7.516], [3.95, 3.691, 1.813], [10.709, 1.267, 1.114], [6.02, 10.848, 2.071], [9.717, 4.666, 2.147], [5.247, 5.204, 3.623], [9.507, 11.253, 7.533], [3.493, 6.271, 5.56], [7.77, 10.304, 9.205], [0.69, 2.361, 5.339], [1.268, 6.954, 3.014], [5.887, 9.748, 11.217], [0.876, 6.886, 6.242], [2.605, 9.922, 4.051], [9.459, 1.524, 9.526], [5.505, 9.086, 8.466], [5.292, 7.556, 1.049], [10.829, 7.254, 0.478], [1.399, 1.438, 2.987], [0.76, 7.116, 9.701], [0.192, 0.884, 8.153], [9.87, 5.911, 9.976], [7.555, 3.441, 7.808], [8.168, 9.497, 0.995], [3.886, 8.028, 10.446], [10.116, 8.533, 9.711], [5.652, 4.684, 6.449], [4.424, 8.892, 5.727], [1.364, 5.26, 0.807], [2.714, 8.109, 7.995], [10.898, 5.599, 4.438], [5.876, 4.86, 9.264], [7.423, 0.379, 0.146], [0.27, 11.308, 4.652], [3.46, 3.473, 4.934], [11.437, 8.705, 4.523], [4.926, 1.795, 6.788], [8.726, 4.142, 4.567], [0.617, 10.288, 2.011], [7.792, 0.117, 3.838], [10.095, 2.272, 6.957], [2.316, 2.56, 7.439], [0.388, 3.835, 8.136], [3.78, 10.833, 7.13], [5.131, 11.324, 4.445]], "Si": [[10.083, 1.136, 8.113], [4.58, 8.699, 0.198], [2.003, 3.879, 8.461], [6.463, 10.76, 3.696], [6.574, 4.74, 7.805], [1.21, 1.054, 4.569], [8.088, 10.405, 7.577], [10.798, 7.202, 10.367], [5.431, 3.995, 2.455], [6.97, 10.538, 0.79], [9.477, 5.25, 3.656]]}}, "structure_relaxed_by_dft": {"cubic_cell_side_angstrom": 11.478, "positions_angstrom": {"Al": [[4.422, 4.828, 5.137], [2.099, 8.13, 9.957], [1.89, 9.893, 0.513], [5.233, 0.282, 7.414], [0.857, 6.826, 1.225], [0.388, 2.376, 7.034], [6.044, 10.286, 9.483], [0.393, 6.959, 4.548], [3.403, 2.194, 6.028], [2.429, 6.559, 6.919], [4.076, 9.008, 7.404], [3.696, 10.493, 5.225], [0.609, 0.563, 1.608], [0.894, 9.842, 3.717]], "Ba": [[11.184, 3.764, 11.017], [6.942, 2.459, 10.035], [7.552, 7.474, 9.34], [7.91, 6.491, 1.195], [1.553, 4.158, 3.116], [9.194, 9.379, 3.49], [7.227, 2.219, 5.514], [3.866, 5.207, 11.065], [3.866, 7.739, 3.271], [9.872, 10.744, 10.874], [8.442, 2.264, 2.21], [11.38, 9.108, 7.38], [9.802, 4.946, 6.994], [2.525, 0.652, 9.472], [6.682, 7.219, 5.426], [3.968, 1.036, 2.266]], "O": [[3.649, 9.759, 0.943], [2.714, 5.231, 8.041], [1.909, 0.287, 0.478], [5.976, 2.6, 3.128], [5.284, 0.341, 9.193], [6.475, 4.349, 1.206], [8.661, 6.655, 3.585], [6.842, 11.237, 6.917], [2.303, 3.33, 9.917], [1.827, 8.062, 0.459], [1.55, 9.816, 10.152], [6.676, 9.134, 3.87], [8.406, 8.925, 6.816], [2.675, 0.757, 5.192], [7.512, 6.006, 7.463], [3.951, 3.673, 1.767], [10.647, 1.296, 1.058], [5.976, 10.807, 2.061], [9.707, 4.621, 2.126], [5.243, 5.188, 3.573], [9.459, 11.207, 7.481], [3.427, 6.216, 5.497], [7.758, 10.201, 9.136], [0.641, 2.366, 5.293], [1.256, 6.919, 2.992], [5.875, 9.679, 11.149], [0.832, 6.81, 6.252], [2.585, 9.899, 3.985], [9.407, 1.531, 9.511], [5.484, 9.046, 8.405], [5.261, 7.482, 1.015], [10.746, 7.212, 0.472], [1.37, 1.429, 2.961], [0.748, 7.014, 9.639], [0.197, 0.9, 8.108], [9.769, 5.812, 9.943], [7.493, 3.421, 7.796], [8.138, 9.426, 1.033], [3.857, 8.009, 10.341], [10.019, 8.424, 9.605], [5.6, 4.668, 6.404], [4.346, 8.836, 5.69], [1.352, 5.214, 0.79], [2.672, 8.064, 7.955], [10.869, 5.523, 4.424], [5.831, 4.898, 9.219], [7.41, 0.368, 0.133], [0.218, 11.235, 4.61], [3.44, 3.434, 4.855], [11.392, 8.643, 4.536], [4.904, 1.811, 6.752], [8.674, 4.105, 4.537], [0.583, 10.22, 1.972], [7.759, 0.103, 3.836], [10.017, 2.306, 6.939], [2.295, 2.566, 7.375], [0.393, 3.837, 8.122], [3.749, 10.784, 7.101], [5.091, 11.28, 4.445]], "Si": [[10.016, 1.157, 8.085], [4.557, 8.647, 0.177], [2.009, 3.859, 8.434], [6.409, 10.701, 3.684], [6.52, 4.722, 7.761], [1.169, 1.051, 4.542], [8.061, 10.326, 7.506], [10.708, 7.111, 10.289], [5.431, 3.963, 2.42], [6.942, 10.469, 0.799], [9.45, 5.199, 3.637]]}}, "run_times": ["melt and quench on the learned potential PET-MAD-S 1.6 (with VASP's single points, to correct its pressure), 6 runs (100 atoms): 5,458 to 8,655 s each on 4 vCPUs (AMD EPYC).", "r²SCAN+rVV10 relaxation in VASP, 6 runs (100 atoms): 306 to 1,330 s each on 16 vCPUs (AMD EPYC, Intel Xeon).", "r²SCAN response to a field in VASP, 4 runs (100 atoms): 1,039 to 2,629 s each on 16 vCPUs (AMD EPYC).", "r²SCAN+rVV10 force constants in VASP, 4 runs (100 atoms): 599 to 977 s each on 16 vCPUs (AMD EPYC, Intel Xeon).", "r²SCAN+rVV10 elastic constants in VASP, 6 runs (100 atoms): 780 to 2,576 s each on 16 vCPUs (AMD EPYC, Intel Xeon).", "HSE06 levels in VASP, 4 runs (100 atoms): 219 to 273 s each on 16 vCPUs (AMD EPYC, Intel Xeon).", "r²SCAN optical spectrum in VASP, 4 runs (100 atoms): 598 to 1,047 s each on 16 vCPUs (AMD EPYC, Intel Xeon)."]}